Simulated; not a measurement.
{"formula": "Mn2NbAl", "space_group": "Fm-3m", "property": "relaxed structure and formation energy", "method": {"name": "r²SCAN", "program": "dft", "known_error": "On magnetic metals in our tests, it missed measured formation enthalpies by 0.08 eV per atom and volumes by 2% on average. Its competing phases and elements may have used any of our builds. Put on one zero, their energies agreed within 0.13 meV per atom in nine of ten, but about one magnetic run in fifty ended in another state."}, "notes": ["A learned potential took the relaxation's first steps, and DFT finished it. No distortion of lower symmetry was looked for, except any that an order of spins or orbitals brings, so the crystal may be unstable against one.", "The hull is built from a list of measured and predicted phases of these elements, in the same method. Most of those were relaxed by a learned potential and then loosely by DFT, which in a few left the potential's cell as it was.", "In our tests the cohesive energies of 22 transition metals missed by 0.4 eV per atom on average, and a compound carries its elements' errors in proportion.", "The states at the Fermi level are averaged over about 0.1 eV.", "Our list of phases has no other structure of this formula, so none was compared.", "r²SCAN can give a metal moments that are too large, or that the real one lacks, and can choose the wrong order.", "r²SCAN's large moments on Mn made several metals' volumes over 5% too large in our tests."], "values": {"formation_energy_eV_per_atom": -0.233, "energy_above_hull_meV_per_atom": 0, "cohesive_energy_eV_per_atom": 4.35, "band_gap_eV": 0.0, "states_at_fermi_level_per_eV_per_atom": 0.73, "unenhanced_sommerfeld_coefficient_mJ_per_K2_per_mol_of_atoms": 1.72, "density_g_per_cm3": 6.34, "volume_Å3_per_atom": 15.04, "magnetic_order": "ferrimagnetic", "kind_of_order_is_decided_in_this_method": true, "net_moment_μB_per_formula_unit": 5.2, "dimensions_of_bonding": 3, "is_polar": false, "nearest_neighbours_Å": {"Mn–Al": 2.69, "Mn–Nb": 2.69}, "neighbours": {"Mn": "4 Al at 2.69 Å, 4 Nb at 2.69 Å and 6 Mn at 3.11 Å", "Nb": "8 Mn at 2.69 Å and 6 Al at 3.11 Å", "Al": "8 Mn at 2.69 Å and 6 Nb at 3.11 Å"}, "lowest_mixture_of_other_formulas": [{"formula": "Mn3Al", "space_group": "I4/mmm", "share_of_atoms": 0.5, "formation_energy_eV_per_atom": -0.186, "structure_is_from": "our own calculations"}, {"formula": "Nb2Al", "space_group": "P4_2/mnm", "share_of_atoms": 0.25, "formation_energy_eV_per_atom": -0.349, "structure_is_from": "the Materials Project"}, {"formula": "Nb2Mn3Al", "space_group": "P6_3/mmc", "share_of_atoms": 0.25, "formation_energy_eV_per_atom": -0.19, "structure_is_from": "Alexandria"}], "energy_above_that_mixture_meV_per_atom": -6}, "structure": {"cell": {"a": 6.22}, "sites": [["Mn", "8c", 0.25, 0.25, 0.25], ["Nb", "4a", 0, 0, 0], ["Al", "4b", 0.5, 0.5, 0.5]], "relaxed_in": "r²SCAN", "before_relaxation": {"source": "a calculated one from the Open Quantum Materials Database", "space_group": "Fm-3m", "cell": {"a": 5.987}, "sites": [["Mn", "8c", 0.25, 0.25, 0.25], ["Nb", "4a", 0, 0, 0], ["Al", "4b", 0.5, 0.5, 0.5]]}}, "notes_on_the_results": {"notes": ["The formation energy is relative to antiferromagnetic δ-Mn (lower in r²SCAN than its usual form), bcc Nb and fcc Al."]}, "run_times": {"relaxation_and_ground_state": ["The learned potential PET-OMat, first guess at the structure, which DFT may not use (4 atoms): 9 s on 4 vCPUs (AMD EPYC).", "r²SCAN single point, 3 runs (4 atoms, spin-polarised): from 5 s (6×6×6 k-mesh) to 8 s (9×9×9 k-mesh, light settings) on 4 vCPUs (AMD EPYC), summing to 19 s.", "r²SCAN relaxation (4 atoms, 9×9×9 k-mesh, spin-polarised, 7 steps): 10 s on 4 vCPUs (AMD EPYC).", "r²SCAN relaxation, 3 runs (spin-polarised, 5 steps): from 8 s (4 atoms, 15×15×15 k-mesh) to 16 s (16 atoms, 144 k-points) on 16 vCPUs (AMD EPYC), summing to 35 s.", "r²SCAN single point, 7 runs (spin-polarised): from 6 s (4 atoms, 1,024 k-points, light settings) to 18 s (8 atoms, 720 k-points) on 4 vCPUs (AMD EPYC), summing to 82 s.", "r²SCAN single point, 2 runs (16 atoms, spin-polarised): 10 s (256 k-points, light settings) and 16 s (384 k-points) on 16 vCPUs (AMD EPYC).", "r²SCAN single point with band energies (4 atoms, 15×15×15 k-mesh, bands at 132 k-points, spin-polarised): 12 s on 4 vCPUs (AMD EPYC).", "Together these used 25 vCPU-minutes."]}}